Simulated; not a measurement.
{"formula": "Ti8CrGa2", "space_group": "Immm", "property": "magnetic ground state among collinear orders", "method": {"name": "r²SCAN", "program": "dft", "known_error": "On metals of V to Ni other than oxides and halides in our tests, it told rightly whether a magnet has a net moment or is an antiferromagnet in 82 of 96, made strong magnets' net moments 14% too large on average, and gave moments to 13 of 22 that have no magnetic order. Its competing phases and elements may have used any of our builds. Put on one zero, their energies agreed within 0.13 meV per atom in nine of ten, but about one magnetic run in fifty ended in another state."}, "notes": ["The moments are spins alone, and a site's is that within a sphere whose radius is about 0.4 of its atom's shortest bond.", "A label such as Ti1 counts that element's sites, in the structure's order.", "r²SCAN puts the magnetic metals Cr, Fe and Co too low in energy beside many of their compounds, so one that has been made can seem unstable, most of all where that element is among its competing phases.", "Plain r²SCAN's moments in the antiferromagnetic metals that we tested were about right where the measured ones are large, but 1 to 2 μB too high where those are about 2 μB or less. Plain r²SCAN also gives moments, small or large, to many metals that have no magnetic order."], "caution": "Some of these results are doubtful; see the notes after them.", "values": {"magnetic_order": "antiferromagnetic", "kind_of_order_is_decided_in_this_method": true, "net_moment_μB_per_formula_unit": 0.0, "site_moments_μB": {"Ti1": [0.67, -0.67], "Ti2": [0.89, -0.89], "Ti3": [0.46, -0.46], "Cr": [1.45, -1.45]}, "list_of_orders": [{"order": "the ground state's order (spins opposed in none of the Ti1–Ti2 pairs at 2.75 Å, all of the Cr–Ti1 pairs at 2.79 Å, all of the Ti1–Ti1 pairs at 2.87 Å, half of the Ti2–Ti2 pairs at 4.26 Å and all at 6.04 Å)", "energy_meV_per_magnetic_atom": -39}, {"order": "spins opposed in none of the Ti1–Ti2 pairs at 2.75 Å, all of the Cr–Ti1 pairs at 2.79 Å, none of the Ti1–Ti1 pairs at 2.87 Å, all of the Ti2–Ti2 pairs at 4.26 Å and none at 6.04 Å (1.1 μB on Cr)", "energy_meV_per_magnetic_atom": -27}, {"order": "spins opposed in none of the Ti1–Ti2 pairs at 2.75 Å, all of the Cr–Ti1 pairs at 2.79 Å, none of the Ti1–Ti1 pairs at 2.87 Å, none of the Ti2–Ti2 pairs at 4.26 Å and none at 6.04 Å (0.6 μB on Ti and 1.1 μB on Cr)", "energy_meV_per_magnetic_atom": 0}]}, "structure": {"cell": {"a": 4.6, "b": 6.055, "c": 12.937}, "sites": [["Ti", "4g", 0, 0.264, 0], ["Ti", "4i", 0, 0, 0.1762], ["Ti", "8l", 0, 0.2294, 0.3675], ["Cr", "2b", 0, 0.5, 0.5], ["Ga", "4j", 0.5, 0, 0.3121]], "relaxed_in": "r²SCAN", "starting_structure": "a calculated one from the Alexandria database"}, "ground_state": {"method": "r²SCAN", "program": "dft", "energy_above_hull_meV_per_atom": 65}, "notes_on_the_results": {"notes": ["By their coarse meshes of k-points, the list's energies can be several meV off.", "Spins are opposed in all of the Cr–Ti2 pairs at 3.24 Å and in half of the Ti2–Ti2 pairs at 4.26 Å. The spins form alternating (011) layers, 1.0 to 3.6 Å apart.", "This is the lowest state found from 26 collinear starts. The list's distances and energies, per magnetic atom, are from rougher runs with fewer k-points, on the structure relaxed from parallel spins. With the two compared states relaxed and with the full k-points, this state lies 44 meV per magnetic atom below the state that parallel spins led to. Some spins of a parallel start turned over by themselves, so there is no relaxed parallel state to compare with. The list leaves out further states, from +10.2 up. The atoms that count as magnetic here are 1/4 of the Ti and all of the Cr.", "In its magnetic order, a distortion shifts atoms by up to 0.02 Å, which is averaged out in the structure that is given."]}}